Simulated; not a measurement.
{"material": "amorphous Hf₀.₉Ti₀.₁O₂ on Ga₂AsSb", "family": "amorphous insulators on silicon, germanium and other cubic channels", "design": {"channel": "Ga2AsSb", "host": "Hf", "guest": "Ti", "share": 0.1, "nitrogen": 0}, "what": "one cell of amorphous Hf₀.₉Ti₀.₁O₂", "formula": "Hf30Ti3O66", "method": "Quenched from the melt with the learned potential PET-MAD, which also gave the vibrations, and relaxed with its cell in r²SCAN (our DFT code). The gap with vibrations is from one snapshot, so its difference from the gap at rest is noisy. A gap is at Γ. It passes over one filled level for every 20 anions, and up to as many empty ones that are spread over fewer than ten atoms. The optical permittivity is from r²SCAN in VASP.", "check_against_measurements": {"summary": "This method failed its check, against internal photoemission from one group on 12 channels and photoemission from seven groups on silicon. Between channels, a change in the insulator's conduction edge over the channel's valence edge was 0.68 eV off (root mean square), where 0.5 was allowed and predicting no change gives 0.70. A change of insulator was 0.69 eV off for electrons, against 0.64, and 0.87 for holes, against 0.92. Without silica, both were about twice as far off as predicting no change. Against internal photoemission, the conduction edges of insulators other than silica lay 0.5 eV too low on silicon, on average, and 0.5 eV too high on germanium. Barriers for holes were 0.7 eV too high on average, and Al₂O₃'s and HfO₂'s on silicon 0.9 to 2.3 eV too high. Nine of the alloy channels weren't compared, SiGe among them. The channel's gap, which the barrier for electrons subtracts, is unchecked, as are the density, the permittivity and the bonds.", "properties": {}}, "caveats": ["By our own rule, a cell is partly crystallised if its cations' strongest Bragg peak is over half a perfect crystal's. Glassy ones have 0.15 to 0.4 of it, and some lie between.", "The hybrid's gaps of these glasses can miss those of real films by about 2 eV either way. Silica's is 9.9 eV against a measured 8.9 (Afanas'ev and Stesmans, 2000)."], "quench_ps": 14.4, "partly_crystallised": false, "density_g_cm3": 8.663, "optical_permittivity_zz": 4.25, "gap_ev": {"r2scan": 4.111, "hse06": 5.365, "dielectric_dependent_pbe0": 5.992, "dielectric_dependent_pbe0_with_vibrations": 5.761}, "cations": {"Hf": {"anions_around": 6.3, "median_bond_angstrom": 2.101}, "Ti": {"anions_around": 5.333, "median_bond_angstrom": 1.962}}, "largest_force_left_ev_angstrom": 0.027, "structure_from_learned_potential": {"lattice_angstrom": [[10.827, 0.0, 0.0], [0.0, 10.827, 0.0], [0.0, 0.0, 10.827]], "sites_fractional": [["O", 0.5086, 0.2879, 0.8574], ["Hf", 0.0286, 0.556, 0.609], ["O", 0.5388, 0.3546, 0.2893], ["O", 0.1841, 0.5359, 0.102], ["Hf", 0.6933, 0.0367, 0.8933], ["Ti", 0.0475, 0.0462, 0.6633], ["O", 0.7729, 0.9421, 0.5281], ["Hf", 0.8435, 0.3929, 0.0986], ["O", 0.2716, 0.0306, 0.0201], ["O", 0.1961, 0.5589, 0.523], ["Hf", 0.1985, 0.1008, 0.4194], ["O", 0.8553, 0.117, 0.9213], ["O", 0.6527, 0.1144, 0.3666], ["O", 0.1861, 0.9261, 0.7411], ["O", 0.0745, 0.4009, 0.7016], ["Hf", 0.4108, 0.1354, 0.9482], ["Hf", 0.7529, 0.4317, 0.4958], ["Hf", 0.8335, 0.0881, 0.4376], ["O", 0.9522, 0.9123, 0.7404], ["Hf", 0.8785, 0.0853, 0.1357], ["O", 0.9105, 0.1414, 0.6297], ["O", 0.9222, 0.6587, 0.7541], ["O", 0.9672, 0.2526, 0.0666], ["Hf", 0.5708, 0.1815, 0.1979], ["O", 0.3517, 0.1329, 0.7659], ["O", 0.9477, 0.1704, 0.295], ["O", 0.9523, 0.7416, 0.5181], ["O", 0.4268, 0.2549, 0.0986], ["O", 0.2563, 0.2825, 0.9284], ["O", 0.1267, 0.2779, 0.4212], ["O", 0.7471, 0.7155, 0.9225], ["O", 0.1762, 0.1455, 0.6066], ["Hf", 0.0747, 0.7914, 0.8136], ["O", 0.1909, 0.2385, 0.1712], ["O", 0.4392, 0.5009, 0.0886], ["O", 0.6704, 0.469, 0.0319], ["O", 0.8687, 0.9577, 0.2941], ["O", 0.8351, 0.2759, 0.4535], ["O", 0.4947, 0.9745, 0.8417], ["Ti", 0.0453, 0.5941, 0.1665], ["Hf", 0.3253, 0.6114, 0.6587], ["Hf", 0.2931, 0.3875, 0.1492], ["Hf", 0.0029, 0.8426, 0.3633], ["O", 0.6592, 0.7158, 0.6291], ["O", 0.9684, 0.7712, 0.1838], ["O", 0.0001, 0.4395, 0.2257], ["Hf", 0.4269, 0.3602, 0.445], ["O", 0.4124, 0.7701, 0.7319], ["Hf", 0.2185, 0.2881, 0.7368], ["Hf", 0.8176, 0.8144, 0.6401], ["O", 0.6622, 0.5676, 0.4103], ["O", 0.7935, 0.4571, 0.674], ["O", 0.3487, 0.4888, 0.7968], ["O", 0.5123, 0.7903, 0.0121], ["O", 0.4482, 0.5289, 0.5346], ["O", 0.4693, 0.6413, 0.2963], ["O", 0.4838, 0.004, 0.2248], ["Hf", 0.4957, 0.0191, 0.42], ["Hf", 0.2852, 0.6379, 0.3618], ["O", 0.3641, 0.3082, 0.6145], ["O", 0.0672, 0.1723, 0.8145], ["O", 0.9043, 0.5816, 0.0551], ["Hf", 0.365, 0.9582, 0.6911], ["O", 0.5909, 0.5777, 0.8209], ["O", 0.7429, 0.2214, 0.1399], ["O", 0.0332, 0.996, 0.4918], ["O", 0.121, 0.7822, 0.9869], ["Hf", 0.1227, 0.1747, 0.0146], ["Ti", 0.9853, 0.3302, 0.3633], ["O", 0.5771, 0.0988, 0.0228], ["O", 0.357, 0.7356, 0.5004], ["O", 0.595, 0.3218, 0.5412], ["O", 0.1111, 0.6777, 0.3159], ["O", 0.9402, 0.4773, 0.4667], ["Hf", 0.7838, 0.5499, 0.8408], ["O", 0.522, 0.052, 0.6043], ["Hf", 0.5707, 0.7757, 0.8411], ["O", 0.5567, 0.8483, 0.3861], ["Hf", 0.6046, 0.5196, 0.2136], ["O", 0.0398, 0.0152, 0.0732], ["O", 0.3788, 0.1788, 0.3843], ["O", 0.3067, 0.45, 0.3231], ["O", 0.3224, 0.9793, 0.5029], ["O", 0.767, 0.4414, 0.2581], ["Hf", 0.4966, 0.8128, 0.1943], ["Hf", 0.5291, 0.2195, 0.6819], ["Hf", 0.807, 0.7608, 0.0893], ["Hf", 0.8814, 0.2411, 0.7888], ["O", 0.158, 0.661, 0.7243], ["Hf", 0.5479, 0.6895, 0.4825], ["O", 0.7712, 0.9409, 0.0546], ["O", 0.1474, 0.9539, 0.2958], ["O", 0.6681, 0.7062, 0.1886], ["O", 0.6998, 0.1792, 0.76], ["O", 0.7073, 0.8925, 0.7829], ["Hf", 0.1855, 0.8962, 0.1158], ["O", 0.8569, 0.3904, 0.8986], ["Hf", 0.4902, 0.459, 0.9182], ["O", 0.3126, 0.7886, 0.2068]]}, "structure_after_r2scan": {"lattice_angstrom": [[10.93, 0.012, -0.262], [0.012, 10.694, -0.012], [-0.262, -0.012, 10.754]], "sites_fractional": [["O", 0.5072, 0.2815, 0.86], ["Hf", 0.0382, 0.5637, 0.5975], ["O", 0.552, 0.3542, 0.3031], ["O", 0.1746, 0.5338, 0.0974], ["Hf", 0.6963, 0.0402, 0.8944], ["Ti", 0.0489, 0.0563, 0.6689], ["O", 0.767, 0.9358, 0.5267], ["Hf", 0.8378, 0.3942, 0.0979], ["O", 0.2709, 0.0317, 0.0195], ["O", 0.2028, 0.5578, 0.5178], ["Hf", 0.1775, 0.113, 0.4131], ["O", 0.8525, 0.1302, 0.9228], ["O", 0.6431, 0.1082, 0.376], ["O", 0.1829, 0.9315, 0.7426], ["O", 0.0795, 0.4117, 0.7013], ["Hf", 0.4139, 0.131, 0.9533], ["Hf", 0.7448, 0.4139, 0.4767], ["Hf", 0.8346, 0.0803, 0.4397], ["O", 0.9526, 0.9155, 0.7461], ["Hf", 0.8884, 0.0842, 0.1382], ["O", 0.9041, 0.1456, 0.6255], ["O", 0.9266, 0.6544, 0.7465], ["O", 0.9691, 0.2581, 0.0722], ["Hf", 0.5805, 0.181, 0.2041], ["O", 0.3445, 0.1335, 0.7688], ["O", 0.9884, 0.1577, 0.3122], ["O", 0.9559, 0.7419, 0.518], ["O", 0.4338, 0.2566, 0.1025], ["O", 0.2562, 0.2895, 0.9371], ["O", 0.1399, 0.3027, 0.4273], ["O", 0.7468, 0.705, 0.9157], ["O", 0.166, 0.1557, 0.6049], ["Hf", 0.079, 0.792, 0.8122], ["O", 0.195, 0.2362, 0.1728], ["O", 0.4323, 0.5076, 0.0876], ["O", 0.6542, 0.4487, 0.0448], ["O", 0.8665, 0.9595, 0.2935], ["O", 0.8312, 0.2666, 0.4214], ["O", 0.4972, 0.9789, 0.8435], ["Ti", 0.0443, 0.595, 0.169], ["Hf", 0.3299, 0.6088, 0.6574], ["Hf", 0.291, 0.3868, 0.1381], ["Hf", 0.0063, 0.8419, 0.3632], ["O", 0.6804, 0.6891, 0.6427], ["O", 0.9662, 0.7742, 0.1824], ["O", 0.0017, 0.4402, 0.2314], ["Hf", 0.4215, 0.3552, 0.4437], ["O", 0.417, 0.7714, 0.7285], ["Hf", 0.2242, 0.3026, 0.7405], ["Hf", 0.8221, 0.8162, 0.6453], ["O", 0.6665, 0.5709, 0.4134], ["O", 0.7904, 0.4202, 0.6639], ["O", 0.3405, 0.4759, 0.7918], ["O", 0.5169, 0.7937, 0.0137], ["O", 0.4523, 0.5295, 0.5349], ["O", 0.4741, 0.642, 0.3002], ["O", 0.4813, 0.0039, 0.2212], ["Hf", 0.4802, 0.0195, 0.4189], ["Hf", 0.2919, 0.6399, 0.3571], ["O", 0.3627, 0.3082, 0.6127], ["O", 0.0619, 0.183, 0.8136], ["O", 0.8988, 0.5806, 0.0671], ["Hf", 0.3578, 0.9601, 0.6871], ["O", 0.5785, 0.5727, 0.8212], ["O", 0.7561, 0.2158, 0.1606], ["O", 0.0293, 0.9926, 0.4968], ["O", 0.1243, 0.7819, 0.9875], ["Hf", 0.1195, 0.178, 0.0109], ["Ti", 0.992, 0.333, 0.3656], ["O", 0.5866, 0.1013, 0.0272], ["O", 0.3625, 0.7373, 0.4989], ["O", 0.5897, 0.3153, 0.5434], ["O", 0.1146, 0.68, 0.3177], ["O", 0.9335, 0.4693, 0.4723], ["Hf", 0.7725, 0.5534, 0.7992], ["O", 0.5133, 0.0466, 0.6053], ["Hf", 0.5718, 0.7776, 0.8451], ["O", 0.5518, 0.8486, 0.3936], ["Hf", 0.6028, 0.5198, 0.2174], ["O", 0.0428, 0.0172, 0.0687], ["O", 0.368, 0.1797, 0.3802], ["O", 0.314, 0.4523, 0.3138], ["O", 0.3087, 0.9852, 0.5024], ["O", 0.7703, 0.4491, 0.2594], ["Hf", 0.4995, 0.8126, 0.1981], ["Hf", 0.5239, 0.2157, 0.683], ["Hf", 0.8037, 0.7546, 0.0869], ["Hf", 0.8698, 0.2532, 0.7809], ["O", 0.1669, 0.6703, 0.7171], ["Hf", 0.5534, 0.6866, 0.4896], ["O", 0.7824, 0.9396, 0.0484], ["O", 0.1458, 0.9501, 0.296], ["O", 0.6692, 0.707, 0.1904], ["O", 0.6964, 0.1793, 0.7558], ["O", 0.7051, 0.8931, 0.7807], ["Hf", 0.1881, 0.8996, 0.1172], ["O", 0.8388, 0.4052, 0.8958], ["Hf", 0.4918, 0.4525, 0.9257], ["O", 0.3162, 0.7875, 0.2073]]}, "run_times": ["r²SCAN and HSE06 on the channel's crystal in our DFT code (8 atoms): 91 s on 16 vCPUs (AMD EPYC).", "melt, quench and vibrations of the glass with PET-MAD, 6 runs (99 atoms): 1,401 to 1,451 s each on 4 vCPUs (AMD EPYC).", "r²SCAN relaxation of the glass in our DFT code, 6 runs (99 atoms): 182 to 562 s each on 16 vCPUs (AMD EPYC).", "levels of the glass in our DFT code, once with HSE06 and twice with dielectric-dependent PBE0, 6 runs (99 atoms): 435 to 839 s each on 16 vCPUs (AMD EPYC, Intel Xeon).", "melt and quench of the insulator on the channel with PET-MAD, 10 runs (241 atoms): 654 to 1,699 s each on 16 vCPUs (AMD EPYC, Intel Xeon).", "r²SCAN relaxation of the stack in our DFT code, 10 runs (241 atoms): 310 to 653 s each on 16 vCPUs (AMD EPYC, Intel Xeon)."]}